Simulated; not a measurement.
{"formula": "NaBaScSi2O7", "space_group": "P2_1/m", "property": "spin–orbit splittings at the band edges", "method": {"name": "r²SCAN with spin–orbit coupling", "program": "dft", "known_error": "In our tests on 11 semiconductors with no atom heavier than tellurium, r²SCAN's split-off energies were typically 5% under the measured ones (in Carrier and Wei, arXiv:cond-mat/0403409), while its gaps are usually too narrow, and its spin splittings have had only one test against measurement (Sakano et al., arXiv:1205.3005)."}, "notes": ["The bands, and so the gap, were made self-consistent with spin–orbit coupling, with no atom moved.", "The crystal has an inversion, which with time reversal keeps every level twofold, so no band's spins are split.", "The remaining notes are on the crystal's structure and ground state.", "The gap in r²SCAN is typically 20 to 30% too narrow, by our tests."], "values": {"r²SCAN_gap_without_the_coupling_eV": 5.37, "r²SCAN_gap_with_the_coupling_eV": 5.37, "valence_top_at": "Γ", "conduction_bottom_at": "Γ", "valence_spin_splitting_meV": 0, "valence_spin_splitting_coefficient_α_eV_Å": 0, "conduction_spin_splitting_meV": 0, "conduction_spin_splitting_coefficient_α_eV_Å": 0}, "structure": {"cell": {"a": 6.84, "b": 5.637, "c": 8.822, "beta": 109.45}, "sites": [["Na", "2e", 0.2285, 0.25, 0.0042], ["Ba", "2e", 0.206, 0.25, 0.5343], ["Sc", "2e", 0.8001, 0.25, 0.7335], ["Si", "2e", 0.5522, 0.25, 0.3193], ["Si", "2e", 0.8584, 0.25, 0.1562], ["O", "2e", 0.6129, 0.25, 0.1515], ["O", "2e", 0.763, 0.25, 0.4752], ["O", "2e", 0.8645, 0.25, 0.9757], ["O", "4f", 0.036, 0.5092, 0.7489], ["O", "4f", 0.4183, 0.0139, 0.3146]], "relaxed_in": "r²SCAN", "starting_structure": "a measured one from the Crystallography Open Database"}, "ground_state": {"method": "r²SCAN", "program": "dft", "energy_above_hull_meV_per_atom": 0, "magnetic_order": "none"}, "notes_on_the_results": {"notes": ["Without the coupling, neither edge is a threefold level that lies clear of the other bands, so no split-off energy is given."]}, "run_times": {"this_property": ["r²SCAN+SOC single point with band energies (24 atoms, 36 k-points, with a search for the band edges over many further k-points): 22 s on 16 vCPUs (AMD EPYC)."]}}